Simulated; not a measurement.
{"formula": "CuIn5", "space_group": "P4/mmm", "property": "relaxed structure and formation energy", "method": {"name": "r²SCAN", "program": "dft", "known_error": "On alloys and other crystals with few anions or none in our tests, it missed measured formation enthalpies by 0.05 eV per atom and volumes by 1.5% on average. Its competing phases and elements may have used any of our builds. Put on one zero, their energies agreed within 0.13 meV per atom in nine of ten, but about one magnetic run in fifty ended in another state."}, "notes": ["A learned potential took the relaxation's first steps, and DFT finished it. No distortion of lower symmetry was looked for, except any that an order of spins or orbitals brings, so the crystal may be unstable against one.", "The hull is built from a list of measured and predicted phases of these elements, in the same method. Most of those were relaxed by a learned potential and then loosely by DFT, which in a few left the potential's cell as it was.", "In our tests the cohesive energies of 22 transition metals missed by 0.4 eV per atom on average, and a compound carries its elements' errors in proportion.", "The states at the Fermi level are averaged over about 0.1 eV.", "A label such as In1 counts that element's sites, in the structure's order.", "The formation energy is relative to fcc Cu and tetragonal In.", "Our list of phases has no other structure of this formula, so none was compared."], "values": {"formation_energy_eV_per_atom": 0.043, "energy_above_hull_meV_per_atom": 92, "cohesive_energy_eV_per_atom": 2.61, "band_gap_eV": 0.0, "states_at_fermi_level_per_eV_per_atom": 0.41, "unenhanced_sommerfeld_coefficient_mJ_per_K2_per_mol_of_atoms": 0.96, "density_g_per_cm3": 7.63, "volume_Å3_per_atom": 23.13, "magnetic_order": "none", "dimensions_of_bonding": 3, "is_polar": false, "nearest_neighbours_Å": {"Cu–In": 2.82, "In–In": 3.14}, "neighbours": {"Cu": "8 In at 2.82 Å and 4 Cu at 3.14 Å [distorted cuboctahedron]", "In1": "12 In (4 at 3.14 and 8 at 3.46 Å) [cuboctahedron]", "In2": "12 In (4 at 3.14 and 8 at 3.46 Å) [cuboctahedron]", "In3": "4 Cu at 2.82 Å and 9 In (4 at 3.14, 4 at 3.46 and 1 at 3.49 Å)"}, "lowest_mixture_of_other_formulas": [{"formula": "CuIn2", "space_group": "Fm-3m", "share_of_atoms": 0.5, "formation_energy_eV_per_atom": -0.078, "structure_is_by_analogy": true}, {"formula": "In", "space_group": "Cmce", "share_of_atoms": 0.5, "formation_energy_eV_per_atom": -0.019, "lies_below_the_elements_reference": true, "structure_is_by_analogy": true}], "energy_above_that_mixture_meV_per_atom": 92}, "structure": {"cell": {"a": 3.136, "c": 14.108}, "sites": [["Cu", "1a", 0, 0, 0], ["In", "1d", 0.5, 0.5, 0.5], ["In", "2g", 0, 0, 0.3118], ["In", "2h", 0.5, 0.5, 0.1235]], "relaxed_in": "r²SCAN", "before_relaxation": {"source": "a calculated one from the Alexandria database", "space_group": "P4/mmm", "cell": {"a": 3.235, "c": 13.921}, "sites": [["Cu", "1a", 0, 0, 0], ["In", "1d", 0.5, 0.5, 0.5], ["In", "2g", 0, 0, 0.3121], ["In", "2h", 0.5, 0.5, 0.1246]]}}, "notes_on_the_results": {"notes": ["No moments survive from a start with parallel spins."]}, "run_times": {"relaxation_and_ground_state": ["The learned potential PET-MAD, first guess at the structure, which DFT may not use (6 atoms): 15 s on 4 vCPUs (AMD EPYC).", "r²SCAN single point, 3 runs (6 atoms): from 7 s (64 k-points, spin-polarised) to 11 s (256 k-points, spin-polarised, light settings) on 4 vCPUs (AMD EPYC), summing to 25 s.", "r²SCAN relaxation (6 atoms, 288 k-points, 6 steps): 15 s on 4 vCPUs (AMD EPYC).", "r²SCAN relaxation (6 atoms, 676 k-points, 6 steps): 12 s on 16 vCPUs (AMD EPYC).", "r²SCAN single point with band energies (6 atoms, 324 k-points, bands at 169 k-points): 18 s on 4 vCPUs (AMD EPYC).", "Together these used 8.1 vCPU-minutes."]}}